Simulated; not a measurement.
{"formula": "SrYF5", "space_group": "C2/c", "property": "lattice thermal conductivity", "of": {"temperature_K": 300}, "method": {"name": "harmonic phonons by finite displacements in r²SCAN", "program": "Our DFT code for the forces and phonopy 4.13 for the interpolation, with our own scripts for the force constants and sums", "known_error": "In our tests of r²SCAN, 11 of 136 crystals with a measured structure had an imaginary mode, and in 7 crystals whose lowest mode was at 20i to 73i cm⁻¹, VASP's lay within 9 cm⁻¹ of it."}, "notes": ["Wavevectors q are in the reciprocal axes of the conventional cell. After ≡ comes the shortest equivalent one.", "The remaining notes are on the crystal's structure and ground state.", "The gap of a halide in r²SCAN is typically 25 to 35% too narrow, by our tests."], "structure": {"cell": {"a": 4.289, "b": 15.66, "c": 5.673, "beta": 93.2}, "sites": [["Sr", "4e", 0, 0.1766, 0.25], ["Y", "4e", 0, 0.4239, 0.25], ["F", "4e", 0, 0.8757, 0.25], ["F", "8f", 0.0081, 0.3106, 0.0007], ["F", "8f", 0.2354, 0.4617, 0.6028]], "relaxed_in": "r²SCAN", "starting_structure": "a calculated one, made by putting other elements into a structure from the Materials Project or the Crystallography Open Database and relaxing it with the learned potential PET-OMat"}, "values": {"conductivity_W_per_m_K": null}, "ground_state": {"method": "r²SCAN", "program": "our DFT code", "energy_above_hull_meV_per_atom": 16, "magnetic_order": "none"}, "notes_on_the_results": {"notes": ["No conductivity was calculated, since the Boltzmann equation needs every phonon to be real.", "There are imaginary modes at 1 of the 6 wavevectors that were calculated. The lowest calculated mode is 18i cm⁻¹ at the zone-boundary point q = (1, 0, 0) ≡ (0, 1, 0). It has 54% of its kinetic energy on Sr, 35% on F and 10% on Y. So the crystal would probably distort at 0 K, unless zero-point motion prevents it. Heat can make such a structure stable, which harmonic phonons can't show."]}, "run_times": {"this_property": ["Our DFT code, r²SCAN single point, 101 runs: from 11 s (14 atoms, 48 k-points) to 33 s (28 atoms, 24 k-points) on 4 vCPUs, summing to 37 min.", "Our DFT code, r²SCAN DFPT permittivity and Born charges with their ground state (14 atoms, 48 k-points, further k-points of its own for the field's response): 10 s on 16 vCPUs (AMD EPYC).", "phonopy, phonon spectrum and thermal properties from given force constants (14 atoms): 7 s on 4 vCPUs (AMD EPYC).", "phonopy, phonon density of states from given force constants (14 atoms): 4 s on 4 vCPUs (AMD EPYC).", "Together these used 2.5 vCPU-hours."]}}